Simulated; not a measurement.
{"material": "amorphous Si₅₁P₂₆Y₂₃ oxide", "nominal_atomic_percent": {"O": 66.83, "P": 8.62, "Si": 16.92, "Y": 7.63}, "how_its_cells_were_made": "The learned potential PET-MAD-S 1.6 cooled 6 melts of about 99 atoms (starting temperature 4100 to 4400 K) at 90 to 97 K/ps, with its pressure corrected to DFT's, to 45% of their starting temperature, and then to 300 K in a few ps. VASP, in r²SCAN+rVV10 without spin, then relaxed each glass's atoms and volume at 0 K. Springs kept the hot anions from pairing. So fast a quench leaves more disorder than a real glass has, and the composition may really crystallise or unmix.", "cells": 6, "density": {"method": "The volume that VASP's r²SCAN+rVV10 gave after the learned potential's quench.", "known_error": "It was 4% from the measured density (root mean square) in 45 oxide glasses and dense films.", "g_per_cm3": 2.98}, "thermal_conductivity": {"method": "Calculated by the harmonic theory of Allen and Feldman, in r²SCAN+rVV10 without spin, by our plane-wave PAW DFT code. That relaxed each cell's atoms again at its volume, to 0.003 eV/Å, and found its force constants by perturbation theory, at 500 eV and Γ. They were interpolated to 4×4×4 wavevectors, with the long-ranged forces of the Born charges. A mode's diffusivity sums its couplings to the others by the heat flux, and we gave that sum's delta function a Gaussian's standard deviation of 1.4 to 1.5 meV, which is four spacings of the lower half of the modes. The modes have Bose–Einstein statistics, and the structure is frozen at every temperature. Anharmonicity, the long free paths of sound waves, any electrons' heat and a film's interfaces are left out.", "known_error": "It usually reads low, and it failed its check on films. For about 55 bulk oxide glasses at room temperature, it gave a median 0.8 of the measured value, and 0.65 to 1.1 for eight in ten. About a quarter of those were measured as diffusivities, which we multiplied by our own heat capacities. For 19 oxide and nitride films the median was 0.8 too, but that range was 0.5 to 1.6, and it predicted the changes between one laboratory's films no better than assuming none. In–Zn and In–Ga–Zn oxides read 0.45 to 0.75, and no oxide of Hf or Zr could be checked. Other temperatures are nearly unchecked, and the cold values can be much lower still, as Si₃N₄'s was at 100 K.", "numerical_tests": "In tests on three to fourteen oxide cells each, other k-points, a higher cutoff or HSE06 moved the value at 300 K by under 2%. Twice the atoms moved Al₂O₃'s by 2%, and SiO₂'s by −1 ± 8%. VASP's force constants, with our own sum, agreed within 3% in two cells.", "at_300_k_w_per_m_k": 0.689, "its_standard_error_over_the_cells": 0.01, "by_cell_at_300_k_w_per_m_k": {"1": 0.712, "2": 0.675, "3": 0.711, "4": 0.723, "5": 0.642, "6": 0.671}, "thermal_diffusivity_at_300_k_mm2_per_s": 0.369, "by_temperature_w_per_m_k": {"100 K": 0.378, "150 K": 0.502, "200 K": 0.585, "250 K": 0.644, "300 K": 0.689, "400 K": 0.753, "500 K": 0.794, "600 K": 0.822}}, "minimum_thermal_conductivity": {"method": "Cahill and Pohl's formula, for comparison, with the speeds of sound from Voigt's averages of VASP's r²SCAN+rVV10 elastic constants. For those a learned potential proposed how the ions follow a strain.", "known_error": "For about 75 oxides and nitrides, the value at 300 K was a median 1.0 times the measured one, and 0.7 to 1.6 for eight in ten. Such cells' Young's moduli average about a fifth under the measured ones, so the speeds are probably a tenth low.", "longitudinal_and_transverse_speeds_km_per_s": [5.48, 3.05], "at_300_k_w_per_m_k": 0.98, "at_high_temperature_w_per_m_k": 1.1}, "thermodynamics": {"method": "Our harmonic sums over the same r²SCAN+rVV10 modes of our DFT code, at constant volume.", "known_error": "They weren't checked against measurements. They leave out anharmonicity, expansion, the glass transition and the configurational entropy.", "heat_capacity_j_per_g_k": {"100 K": 0.243, "150 K": 0.371, "200 K": 0.475, "250 K": 0.559, "300 K": 0.628, "400 K": 0.733, "500 K": 0.804, "600 K": 0.852}, "vibrational_entropy_at_300_k_j_per_k_and_mole_of_atoms": 15.7, "zero_point_energy_mev_per_atom": 97.2}, "vibrations": {"method": "Our sums over the same harmonic r²SCAN+rVV10 modes and Allen–Feldman diffusivities of our DFT code, with the cells pooled. A participation ratio is 1 where all atoms share a mode's energy equally.", "known_error": "They weren't checked against measurements. In four cells of various glasses, VASP's wavenumbers agreed within about 5 cm⁻¹ (root mean square). So small a cell describes the lowest band poorly, and overstates a localised mode's participation ratio.", "columns": ["per cent of the modes", "their mean diffusivity in mm²/s", "per cent of the conductivity at 300 K", "their mean participation ratio at Γ", "per cent of the infrared intensity at Γ, by the Born charges of every cell"], "by_wavenumber_per_cm": {"0 to 100": [7.0, 0.746, 22.5, 0.36, 0.3], "100 to 200": [14.1, 0.534, 31.2, 0.41, 1.8], "200 to 300": [13.3, 0.353, 18.1, 0.42, 4.2], "300 to 400": [12.0, 0.272, 11.2, 0.4, 5.2], "400 to 500": [11.3, 0.233, 7.9, 0.4, 10.4], "500 to 600": [8.5, 0.174, 3.8, 0.31, 4.8], "600 to 700": [4.0, 0.139, 1.1, 0.29, 2.1], "700 to 800": [5.4, 0.172, 1.5, 0.23, 4.1], "800 to 900": [3.2, 0.084, 0.4, 0.13, 4.2], "900 to 1000": [4.4, 0.103, 0.4, 0.09, 16.0], "1000 to 1100": [7.5, 0.169, 0.9, 0.18, 25.2], "1100 to 1200": [6.5, 0.237, 0.8, 0.19, 14.9], "1200 to 1300": [2.4, 0.234, 0.2, 0.09, 6.1], "1300 to 1400": [0.4, 0.045, 0.0, 0.02, 0.6]}}, "dielectric_response": {"method": "Perturbation theory in r²SCAN+rVV10 by our DFT code, on a shifted 2×2×2 mesh, with the ions' part from the harmonic modes at Γ. One soft mode can dominate that part in a cell, so these are medians over every cell.", "known_error": "These weren't themselves checked against measurements. In 356 oxide cells both constants were a median 2% above those of a method in VASP, whose static constant erred by about 25% against measured oxides. That one was 1.6 to 1.8 times too high for five of nine films with much La or Zr, and only 0.4 to 0.6 of the four highest measured constants, those of Nb₂O₅, SrTa₂O₆, LaLuO₃ and a bismuth borate.", "electronic_dielectric_constant": 2.53, "static_dielectric_constant": 6.22, "mean_born_charges_e": {"O": -1.71, "P": 3.55, "Si": 3.31, "Y": 3.63}}, "run_times": ["r²SCAN+rVV10 relaxation, perturbation theory with a field and Allen–Feldman sums in our DFT code, 6 runs (97 to 100 atoms): 434 to 499 s each on 16 vCPUs (AMD EPYC)."]}